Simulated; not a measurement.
{"step": "CH3CH2I* → C2H5* + I*", "covered_by": "Cl*, 6 in the cell, or 5.9 a nm²", "face": "Ru(0001)", "about": "Part of a network of reactions for the thermal atomic layer deposition of Ru on itself. The slab was cut from the crystal at rev-vdW-DF2's lattice (a = 2.711, c = 4.276 Å), and is 6.4 Å thick, with its lowest 50% of atoms held. In rev-vdW-DF2's tests of this slab with Cl, CO and an adatom, a finer k-mesh than the energies' moved an energy of adsorption by up to 0.01 eV (0.5%), a wider cell (where the site was the same) by 0.01 eV (0.6%), and more held layers by 0.07 eV (3.3%), where the percentages are of those energies' mean size.", "method": "Plane-wave PAW DFT in our DFT code. rev-vdW-DF2 made the structures and vibrations, from starts that learned potentials proposed, and r²SCAN+rVV10, optB88-vdW and RPBE are single points on those structures. optB88-vdW is close kin to rev-vdW-DF2, so their agreement shows little. RPBE has no dispersion, so it binds large fragments too weakly, to the slab and to each other. A star marks what is adsorbed. Energies are electronic, with no zero-point energy unless they say so. PET-MAD ran with D3 dispersion. The slab is Ru64, with its lowest 32 atoms held, in a cell of 1.02 nm² by 25 Å, with a dipole correction. Its k-mesh is 2×2 shifted for structures and 3×3 shifted for energies, which are extrapolated from a Gaussian smearing of 0.2 eV. Each energy had a search for lower electronic states. rev-vdW-DF2's also tested for a magnet, and the other methods have spin only where it found one. In a bond or a structure the slab's atoms are marked (s) and the layer's (l), and z is from the slab's highest atom under the layer alone. Atoms count as bonded within 1.22 times the sum of their covalent radii plus 0.1 Å, and hollows of different stacking aren't told apart. Wavenumbers are with the slab held still, so by the reduced mass the stretch of a bond to one of its atoms is too low, by up to about half where that atom is much the lighter. The layer is held still too, so the stretch of a heavy atom's bond to one of its light atoms can be several times too low. The layer's copies are spectators, and whatever the equation names is added to them. Every structure has that same count, which stay whole on the slab but are arranged anew, and its energy is taken against the layer alone, as its own search arranged it, which needn't be the lowest way. What is added can squeeze the spectators into the rest of a small cell, which can cost more than on a wide face at this coverage. Only a metal atom that is added, bare or in a complex, may bond to spectators, and not if one of its ligands is their like. Any other bond to one counts as another species, and so as another step. Whether such a layer would form, or last at a process's temperature, isn't tested here. Each reactant and product is at its lowest found, in a cell of its own with the whole layer.", "the_layer_alone_in_rev-vdW-DF2": {"copies_by_their_bonds": {"Cl to 3 Ru": 4, "Cl to 2 Ru": 2}}, "search": "The learned potential PET-MAD began 18 scans and 40 guesses with the bonds half made, tried tops in 112 further arrangements of the spectators, and refined the lowest. DFT tried 3 of its lowest paths, and a lower one may exist. Moves between sites, of the spectators too, are taken to be faster than the step.", "known_errors": ["Against 15 barriers of small molecules on Ru, Rh, Ir and NiAl, derived from measurements (three are those of functionals that match molecular beams, one of them RPBE), the mean absolute error was 0.41 eV (46% of the mean size) in rev-vdW-DF2, 0.50 (55%) in r²SCAN+rVV10, 0.35 (39%) in optB88-vdW and 0.16 (18%) in RPBE. On average rev-vdW-DF2 put the 7 from the gas 0.56 eV (77%) too low, the 5 splittings on the surface 0.29 eV (31%) too low and the 3 recombinations 0.28 eV (22%) too high. In rev-vdW-DF2, 29 differences between them of over 0.2 eV (0.87 on average) were 58% off, and 86% had the right sign. So rev-vdW-DF2 missed our pass mark (0.2 eV and 25%, with differences under 50% off and 85% right in sign). RPBE met it. Trends between faces are barely tested. No measured case had a halogen, a precursor or a large ligand, or was on Mo or a silicide.", "That check is of clean faces. Among spectators only two values were checked, water's binding among O on Ru and CO's barrier to burning among O on Rh (with 0.44 of a layer, against the measured 0.5), and the mean absolute error was 0.18 eV (20% of the mean size) in rev-vdW-DF2, 0.33 (37%) in r²SCAN+rVV10, 0.18 (21%) in optB88-vdW and 0.27 (30%) in RPBE. These are too few for a pass.", "A lower arrangement may exist. A fragment that is no step's reactant has seldom had such a start.", "Of 161 random states and tops on covered faces, a search twice as long from another seed found one lower by over 0.1 eV for 29 (18%), by 1.12 eV at most, and only a higher one for 25. It found one for 1 of the 2 that had none.", "In 14 random cases with no spin in the narrower cells, VASP's r²SCAN+rVV10 gave the saddles' heights over their two ends within 0.008 eV of this program's on average (1.0% of their mean size), and 0.04 eV at worst."], "outcome": "The top is a saddle that was converged on DFT's forces, with a negative curvature along its mode. DFT relaxations from its two sides gave the structures before and after it. Those could stop at 0.05 eV/Å, so either may be a shelf and no true minimum.", "top_above_the_reactants_eV": {"covered": {"rev-vdW-DF2": 0.99, "r²SCAN+rVV10": 1.06, "optB88-vdW": 1.0, "RPBE": 1.3, "range": "0.31 eV, 29% of their mean size (0.07 eV without RPBE)"}, "clean": {"rev-vdW-DF2": 0.1, "r²SCAN+rVV10": 0.13, "optB88-vdW": 0.11, "RPBE": 0.16}}, "top_above_the_free_molecule_eV": {"covered": {"rev-vdW-DF2": -0.15, "r²SCAN+rVV10": -0.24, "optB88-vdW": -0.24, "RPBE": 1.14, "range": "1.38 eV, 312% of their mean size (0.09 eV without RPBE)", "signs": "differ, but only by RPBE's"}, "clean": {"rev-vdW-DF2": -1.33, "r²SCAN+rVV10": -1.51, "optB88-vdW": -1.28, "RPBE": -0.28}}, "top_above_the_products_eV": {"covered": {"rev-vdW-DF2": 1.89, "r²SCAN+rVV10": 2.0, "optB88-vdW": 1.92, "RPBE": 1.78, "range": "0.22 eV, 12% of their mean size (0.11 eV without RPBE)"}, "clean": {"rev-vdW-DF2": 1.74, "r²SCAN+rVV10": 1.97, "optB88-vdW": 1.63, "RPBE": 1.49}}, "reaction_energy_eV": {"covered": {"rev-vdW-DF2": -0.9, "r²SCAN+rVV10": -0.94, "optB88-vdW": -0.92, "RPBE": -0.48, "range": "0.46 eV, 57% of their mean size (0.04 eV without RPBE)", "signs": "agree"}, "clean": {"rev-vdW-DF2": -1.63, "r²SCAN+rVV10": -1.84, "optB88-vdW": -1.51, "RPBE": -1.32}}, "rise_of_the_top_from_the_clean_face_eV": {"rev-vdW-DF2": 1.18, "r²SCAN+rVV10": 1.26, "optB88-vdW": 1.05, "RPBE": 1.43, "range": "0.38 eV, 31% of their mean size (0.21 eV without RPBE)", "signs": "agree"}, "rates": {"about": "By transition-state theory, at kT/h over the highest in free energy of the top and the two sides, with no tunnelling, diffusion or count of equivalent paths. Where two fragments meet, a constant is per site, and is to be multiplied by both coverages. The adsorbate's atoms vibrate harmonically on a rigid slab, with imaginary modes and those under 50 cm⁻¹ raised to that, which understates the entropy of what is loosely bound. They leave out the layer's own vibrations and the entropy of its arrangements.", "°C": [200, 300, 400], "forward": {"rev-vdW-DF2_zero_point_change_to_the_top_eV": -0.07, "rev-vdW-DF2_prefactor_over_the_top_at_300_°C_per_s": "2.0e+12", "log10_rate_constant_per_s": {"rev-vdW-DF2": [2.4, 4.2, 5.5], "r²SCAN+rVV10": [1.7, 3.6, 5.0], "optB88-vdW": [2.3, 4.1, 5.4], "RPBE": [-0.8, 1.5, 3.2], "range": [3.2, 2.7, 2.3], "range_without_RPBE": [0.7, 0.6, 0.5]}}, "backward": {"rev-vdW-DF2_zero_point_change_to_the_top_eV": -0.03, "rev-vdW-DF2_prefactor_over_the_top_at_300_°C_per_s": "1.0e+13", "log10_rate_constant_per_s": {"rev-vdW-DF2": [-6.8, -3.3, -0.8], "r²SCAN+rVV10": [-7.9, -4.2, -1.6], "optB88-vdW": [-7.1, -3.5, -1.0], "RPBE": [-5.7, -2.4, 0.0], "range": [2.2, 1.8, 1.6], "range_without_RPBE": [1.1, 0.9, 0.8]}}, "from_the_gas": {"about": "Of an ideal gas that is trapped at every collision, and then either leaves or takes this step, on 15 sites a nm². It assumes a free way to where the path begins, which may be a ready hole in the layer, so the real chance may be orders of magnitude lower.", "collisions_per_site_and_s_at_10_Pa": [6500.0, 5900.0, 5400.0], "log10_chance_per_collision_if_the_way_in_is_free": {"rev-vdW-DF2": [-2.7, -2.8, -2.9], "r²SCAN+rVV10": [-1.6, -2.0, -2.2], "optB88-vdW": [-1.7, -2.0, -2.2], "RPBE": [-16.4, -14.2, -12.6], "range": [14.8, 12.2, 10.4], "range_without_RPBE": [1.1, 0.8, 0.7]}}}, "in_rev-vdW-DF2": {"apart": {"CH3CH2I*": "I to 1 Ru", "C2H5*": "C to 1 Ru", "I*": "I to 3 Ru"}, "along_the_path": {"before": {"eV_against_the_top_on_the_structures_mesh": -0.79, "parting_C5–I8_Å": 2.27, "bonded": "I to 3 Ru"}, "top": {"eV_against_the_top_on_the_structures_mesh": 0.0, "parting_C5–I8_Å": 3.0, "bonded": "I to 3 Ru"}, "after": {"eV_against_the_top_on_the_structures_mesh": -0.78, "parting_C5–I8_Å": 3.43, "bonded": "C to 2 Ru; H to 1 Ru; I to 3 Ru"}}, "at_the_top": {"bonds_to_the_slab_Å": {"I8–Ru(s)": [2.64, 2.67, 2.77]}, "own_bonds_Å": {"C1–H2": 1.1, "C1–H3": 1.1, "C1–H4": 1.11, "C1–C5": 1.49, "C5–H6": 1.09, "C5–H7": 1.09}, "bader_charge_e": 0.1, "bader_charges_e": {"C1": 0.02, "H2": 0.04, "H3": 0.01, "H4": 0.04, "C5": -0.12, "H6": 0.06, "H7": 0.07, "I8": -0.02}, "work_function_eV": {"the_layer_alone": 5.26, "with_it": 4.74}, "wavenumbers_cm-1": "70i 70 79 84 108 136 172 220 239 500 752 822 926 1053 1181 1332 1403 1408 1429 2868 2968 3025 3056 3168", "to_the_nearest_spectators_Å": ["H6–Cl(l) 2.57", "H7–Cl(l) 2.75", "H6–Cl(l) 2.75"], "structure_Å": "C1 0.00 0.00 4.19; H2 -0.71 0.83 4.08; H3 -0.49 -0.84 4.70; H4 0.80 0.38 4.86; C5 0.66 -0.37 2.91; H6 1.18 0.43 2.39; H7 1.11 -1.36 2.82; I8 -2.04 -1.44 2.18; Ru(s) -3.19 -0.50 -0.04; Ru(s) -1.82 -2.85 -0.04; Ru(s) -0.43 -0.51 0.12; Cl(l) 3.69 0.05 1.97; Cl(l) 1.59 -3.96 2.06; Cl(l) -0.41 2.63 1.96"}}, "doubts": ["The barrier to getting through the layer from the gas has no estimate here, and may be what limits this step."], "run_times": ["a search for a fragment's layers with the learned potential PET-MAD (77 atoms): 969 s on 16 vCPUs (AMD EPYC).", "anneals by molecular dynamics, and relaxations with a learned potential, and not DFT (70 atoms): 92 s on one shared H100.", "relaxations with a learned potential, and not DFT (70 atoms): 1 s on one shared H100.", "rev-vdW-DF2 relaxation of a slab in our DFT code, 4 runs (70 atoms): 33 to 39 s each on 16 vCPUs (AMD EPYC).", "rev-vdW-DF2 single point on a slab in our DFT code, with a search for lower electronic states, 4 runs (70 to 78 atoms): 27 to 762 s each on 16 vCPUs (AMD EPYC, Intel Xeon).", "a search for a fragment's poses with the learned potential PET-MAD (72 atoms): 176 s on 16 vCPUs (AMD EPYC).", "a search for a step's saddles with the learned potential PET-MAD, 2 runs (72 to 78 atoms): 1,390 to 1,967 s each on 16 vCPUs (AMD EPYC).", "a search for a fragment's poses among spectators with the learned potential PET-MAD (78 atoms): 377 s on 16 vCPUs (Intel Xeon).", "rev-vdW-DF2 search for a saddle and its ends in our DFT code, with the learned potential PET-MAD choosing the steps (78 atoms): 2,037 s on 16 vCPUs (Intel Xeon).", "r²SCAN+rVV10 single point on a slab in our DFT code, with a search for lower electronic states, 2 runs (70 to 78 atoms): 141 to 191 s each on 16 vCPUs (AMD EPYC).", "optB88-vdW single point on a slab in our DFT code, with a search for lower electronic states, 2 runs (70 to 78 atoms): 41 to 57 s each on 16 vCPUs (AMD EPYC).", "RPBE single point on a slab in our DFT code, with a search for lower electronic states, 2 runs (70 to 78 atoms): 38 to 64 s each on 16 vCPUs (AMD EPYC).", "rev-vdW-DF2 force constants of an adsorbate by finite differences in our DFT code, 2 runs (78 atoms): 425 to 866 s each on 16 vCPUs (AMD EPYC, Intel Xeon)."]}